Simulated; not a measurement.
{"formula": "Pb4Zr3TiO12", "space_group": "I4mm", "property": "vacancy", "of": {"defect": "Zr vacancy", "site": ["Zr", "4b", 0, 0.5, 0.2836], "charge": 0}, "method": {"name": "r²SCAN supercell, relaxed in a fixed cell", "program": "dft", "known_error": "In 25 pure metals the vacancy's energy was 0.3 eV from the measured one on average and up to 1.1 eV off, and five vacancies other than O's in compounds with a gap were 0.2 to 1.1 eV too low; no alloy or metallic compound was checked, and of magnetic compounds only two oxides, whose O vacancies were 0.3 and 0.9 eV too high."}, "notes": ["Those differ slightly, which adds to the error of any difference between the runs, and can by itself fail a check.", "It is in a supercell of 80 atoms that repeats every 11.5 Å.", "In the compound the chemical potential of Zr is at most its element's, and wherever it is lower, the vacancy costs less by as much.", "Only the neutral defect was calculated, though in a crystal with a gap a charged one may cost less.", "An element's sites are numbered in the order in which the structure lists them.", "The values leave out spin–orbit coupling.", "The remaining notes are on the crystal's structure and ground state.", "The gap in r²SCAN is typically 20 to 30% too narrow, by our tests.", "With spin–orbit coupling a gap in r²SCAN is usually too narrow, so it needn't be nearer the real one than the gap without."], "caution": "Some of these results are doubtful; see the notes after them.", "structure": {"cell": {"a": 8.148, "c": 8.56}, "sites": [["Pb", "8c", 0.2385, 0.2385, 0], ["Zr", "2a", 0, 0, 0.2901], ["Zr", "4b", 0, 0.5, 0.2836], ["Ti", "2a", 0, 0, 0.774], ["O", "2a", 0, 0, 0.0598], ["O", "2a", 0, 0, 0.57], ["O", "4b", 0, 0.5, 0.0535], ["O", "8d", 0.2405, 0, 0.8204], ["O", "8d", 0.2511, 0, 0.3276]], "relaxed_in": "r²SCAN", "starting_structure": "an ordered model of a disordered alloy, made by putting other elements into a structure from the Materials Project or the Crystallography Open Database and relaxing it with the learned potential PET-OMat"}, "values": {"formation_energy_with_its_atom_put_in_its_element_eV": 13.25, "the_same_with_no_atom_moved_eV": 18.4, "element_as": "ω-Zr (space group P6/mmm, lower in r²SCAN than its usual form)", "change_of_net_moment_muB": 2.0}, "ground_state": {"method": "r²SCAN", "program": "dft", "energy_above_hull_meV_per_atom": 40, "magnetic_order": "none"}, "notes_on_the_results": {"notes": ["Another defect let the crystal relax to a form that is 3 meV per atom lower, so the crystal is unstable at 0 K.", "Of the sites that DFT relaxed, the cheapest is Zr2.", "Relaxing moves the nearest atoms: 6 O by between 0.95 Å inwards and 0.28 Å outwards. The distances that shorten by 0.4 Å or more, to under 3.6 Å, are 1 O–O from 3.10 to 1.21 Å, 2 O–Pb from 2.80 to 2.32 Å, 2 O–Pb from 2.92 to 2.36 Å, 1 Pb–Pb from 4.26 to 3.47 Å, 2 O–Pb from 3.41 to 2.75 Å, 1 O–O from 4.07 to 3.30 Å and 4 more, which may include new bonds.", "The crystal's gap in r²SCAN is 2.71 eV, and the vacancy leaves 2.0 empty states in it, about 0.8 eV above the valence band.", "Many real oxides, nitrides and halides trap a hole on one or two anions beside a cation's vacancy, and a functional without exact exchange tends to spread it. So such a vacancy's empty levels may lie much deeper in the gap, and nothing here shows that it is a shallow acceptor.", "The vacancy is set against the supercell relaxed without it, which lies 0.16 eV under the undistorted crystal. A learned potential (PET-OMat) gave DFT its first guesses. It also pushed the atoms around this vacancy to look for other minima, and found ten low ones, of which DFT took the eight lowest. One of those led DFT to the form that counts. Such a search can miss a still lower one. 11 further starting structures for DFT had a new bond or two between the vacancy's anions. Those gave no clearly lower form. Also relaxed: Zr2 from another pushed guess, 0.15 eV higher (its largest move is O's 1.81 Å and its shortest new contact is O–O at 1.22 Å); Zr2 from another pushed guess, 0.22 eV higher (its largest move is Pb's 1.37 Å and its shortest new contact is O–Pb at 2.05 Å); Zr1 from a pushed guess, 0.34 eV higher (its largest move is O's 1.66 Å and its shortest new contact is O–O at 1.21 Å); Zr2 from another pushed guess, 0.45 eV higher; Zr2 from another pushed guess, 0.50 eV higher; Zr2 from another pushed guess, 0.53 eV higher; Zr2 from another pushed guess, 0.78 eV higher; Zr2 from another pushed guess, 1.06 eV higher; Zr1 from another pushed guess, 1.11 eV higher; Zr2 from a starting structure with bonded anions, 1.24 eV higher; Zr2 from a starting structure with bonded anions, 1.39 eV higher; Zr1 from a starting structure with bonded anions, 1.47 eV higher; and 6 more.", "The remaining notes are on the crystal's structure and ground state.", "Another structure of this formula, one from the Materials Project in space group Pm, lies 9 meV per atom below the crystal."]}, "run_times": {"this_property": ["The learned potential PET-OMat, relaxations of a supercell with a vacancy (79 atoms, 2 defect positions): 3.2 min on 16 vCPUs (AMD EPYC).", "r²SCAN relaxation in a fixed cell, 34 runs (2×2×2 k-mesh): from 56 s (79 atoms, 11 steps) to 3.4 min (79 atoms, spin-polarised, 17 steps) on 16 vCPUs (AMD EPYC), summing to 66 min.", "r²SCAN single point, 52 runs: from 29 s to 2.9 min (both of those: 79 atoms, 2×2×2 k-mesh, spin-polarised) on 16 vCPUs (AMD EPYC), summing to 51 min.", "r²SCAN single point, 2 runs (20 atoms): 7 s (32 k-points) and 19 s (4×4×4 k-mesh) on 4 vCPUs (AMD EPYC).", "r²SCAN single point, 6 runs (79 atoms, 2×2×2 k-mesh, spin-polarised): 88 s to 2.4 min each on 16 vCPUs (AMD EPYC), summing to 12 min.", "Together these used 35 vCPU-hours.", "Its runs, timed or not, include those on the perfect crystal, but not any shared ones behind its element's energy."]}}